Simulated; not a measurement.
{"formula": "CsLiHgS2", "space_group": "Cmme", "property": "point defect", "of": {"defect": "Hg on Cs's site"}, "method": {"name": "HSE06 supercell at one k-point, with the atoms held where r²SCAN+rVV10 left them after a search in PBEsol, and corrected for its size", "program": "VASP 6.6.1, with our DFT code for the band gap and the permittivities, and pydefect 0.10.1 for the correction"}, "notes": ["Charges from +1 to −1 were calculated, in a supercell of 50 atoms whose images lie 9.9 Å apart. There, at one mean-value k-point, away from Γ, VASP relaxed twelve defect structures with PBEsol, and then, with r²SCAN+rVV10, the best at each charge that the defect held. A relaxation stops, often at its first step in the second functional, once it is predicted to gain under 4 meV more in the first or 8 meV in the second, and that gain is counted. One that runs out of steps may have up to 50 meV left. The size correction (after Kumagai and Oba) uses a static permittivity of 7.2 to 9.1 by axis.", "Only the nearest neighbours are listed, so longer bonds may be left out.", "The remaining notes are on the crystal's structure and ground state.", "The gap in r²SCAN+rVV10 is typically 20 to 30% too narrow, by our tests.", "With spin–orbit coupling a gap in r²SCAN+rVV10 is usually too narrow, so it needn't be nearer the real one than the gap without."], "caution": "Some of these results are doubtful; see the notes after them.", "structure": {"cell": {"a": 6.146, "b": 14.265, "c": 6.137}, "sites": [["Cs", "4g", 0, 0.25, 0.26], ["Li", "4a", 0.25, 0, 0], ["Hg", "4d", 0, 0, 0.5], ["S", "8m", 0, 0.1057, 0.7886]], "relaxed_in": "r²SCAN+rVV10", "starting_structure": "a guess, made by putting other elements into another crystal's structure, and relaxing or resizing it with learned potentials"}, "values": {"host_band_gap_eV": 3.49, "stable_charges": [1, -1], "transition_levels": [{"charges": "+1/-1", "above_valence_band_eV": 1.24, "below_conduction_band_eV": 2.25}]}, "ground_state": {"method": "r²SCAN+rVV10", "program": "our DFT code", "energy_above_hull_meV_per_atom": 0, "magnetic_order": "none"}, "notes_on_the_results": {"notes": ["VASP then ran HSE06 on three of the defect's structures and on the perfect cell, with the atoms held. Those are the states that were stable in r²SCAN or might become so, and the hybrid hasn't tested any other charge. The valence-band top is the perfect cell's highest level, moved by r²SCAN's step from its k-point to the true top, and the gap of 3.5 eV is HSE06's by our DFT code. These values leave out spin–orbit coupling, which narrows the ground state's gap by 0.20 eV.", "As the Fermi level rises through the gap, the defect's charge goes from +1 to −1. (+1/−1) lies 1.24 eV above the valence-band top and 2.25 eV below the conduction-band bottom. It takes more than one electron at once (negative U), and there the charge 0 lies 0.42 eV higher.", "Counting from the valence-band top, the study from r²SCAN+rVV10's energies, in the same gap, has (+1/−1) at 1.10 eV.", "At a charge of +1, it has 4 S at 2.44 to 3.36 Å, 2 Cs at 3.42 to 4.37 Å, 2 Hg at 3.59 to 3.63 Å and 1 Li at 4.24 Å, where Cs had 8 S at 3.55 to 3.84 Å, 2 Hg at 3.86 Å, 4 Li at 4.20 Å and 2 Cs at 4.26 Å (of which 3 Li are now 4.67 to 4.94 Å away and 4 S are now 4.57 to 4.91 Å away), and lies 1.5 Å off the site, and 2 S atoms have moved 0.7 to 0.8 Å towards the defect's site. At a charge of −1, it has 8 S at 3.43 to 4.05 Å, 2 Hg at 3.73 to 3.79 Å, 3 Cs at 4.01 to 4.17 Å and 4 Li at 4.07 to 4.13 Å, where Cs had 8 S at 3.55 to 3.84 Å, 2 Hg at 3.86 Å, 4 Li at 4.20 Å and 2 Cs at 4.26 Å.", "HSE06 often makes so wide a gap too narrow, by a few tenths of an eV or, in the widest, by over 2 eV, so levels may lie further from one edge or both than is given, and one just inside the true gap may be missed.", "The remaining notes are on the crystal's structure and ground state.", "Learned potentials relaxed some other structures of this formula and put them higher, and DFT didn't calculate them, so one may still be lower."], "on_the_method": {"known_error": "This sort of defect wasn't checked systematically, but donors' levels deeper than 0.1 eV were 0.3 eV from measured ones on average, and anion vacancies' 0.5 eV."}}, "run_times": {"this_property": ["Our DFT code, r²SCAN single point, 2 runs (10 atoms): 8 s (36 k-points) and 15 s (144 k-points) on 4 vCPUs (Intel Xeon).", "Our DFT code, r²SCAN single point with band energies, 4 runs (10 atoms): from 5 s (90 k-points, bands at 4 k-points) to 22 s (36 k-points, bands at 64 k-points) on 4 vCPUs, summing to 54 s.", "Our DFT code, HSE06 single point with band energies (10 atoms, 36 k-points, bands at 4 k-points): 46 s on 16 vCPUs (AMD EPYC).", "Our DFT code, r²SCAN DFPT Γ-point phonons, permittivity and Born charges with their ground state (10 atoms, 36 k-points, further k-points of its own for the field's response): 15 s on 16 vCPUs (AMD EPYC).", "pydefect, finite-size charge corrections, 13 runs: 1 to 3 s each on 4 vCPUs (AMD EPYC), summing to 23 s.", "Its runs, timed or not, include those on the perfect crystal, and the semilocal search for the defect's structures."]}}